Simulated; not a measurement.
{"formula": "Ba4Ga4SnSe12", "space_group": "P-42_1c", "property": "Bader charges", "method": {"name": "r²SCAN+rVV10, with Bader's analysis of the density", "program": "our DFT code", "known_error": "In our tests on over 100 crystals, our DFT code's and VASP's mean charges of an element differed by 0.01 e in the median, and by about 0.3 e at most, in perchlorates, where our DFT code's match a calculation with all the electrons."}, "notes": ["Sites are numbered by element in the order of the structure's list, and are given only where an element's atoms differ by 0.05 e or more.", "A Bader charge is not an oxidation state: in a salt it's usually smaller, and in an alloy it also counts how the atoms share the space.", "Our own script averages the atoms' charges, and gives any maximum of the density on a bond between two like atoms of a non-metal or metalloid to those atoms.", "The values leave out spin–orbit coupling.", "The remaining notes are on the crystal's structure and ground state.", "The gap in r²SCAN+rVV10 is typically 20 to 30% too narrow, by our tests.", "With spin–orbit coupling a gap in r²SCAN+rVV10 is usually too narrow, so it needn't be nearer the real one than the gap without."], "caution": "The crystal's structure or ground state is in some doubt; see the notes after the results.", "structure": {"cell": {"a": 13.663, "c": 6.487}, "sites": [["Ba", "8e", 0.0207, 0.3062, 0.4534], ["Ga", "8e", 0.1431, 0.7556, 0.9477], ["Sn", "2a", 0, 0, 0], ["Se", "8e", 0.0138, 0.6417, 0.9559], ["Se", "8e", 0.0919, 0.8947, 0.7422], ["Se", "8e", 0.1961, 0.794, 0.2924]], "relaxed_in": "r²SCAN+rVV10", "starting_structure": "a measured one from the Crystallography Open Database"}, "values": {"mean_charges_e": {"Ba": 1.49, "Ga": 1.06, "Sn": 1.29, "Se": -0.96}, "charges_of_unlike_sites_e": {"Se1": -1.13, "Se2": -0.81, "Se3": -0.93}, "mean_basin_volumes_Å3": {"Ba": 27.4, "Ga": 14.0, "Sn": 20.7, "Se": 34.9}}, "ground_state": {"method": "r²SCAN+rVV10", "program": "our DFT code", "energy_above_hull_meV_per_atom": 0, "magnetic_order": "none"}, "notes_on_the_results": {"notes": ["The remaining notes are on the crystal's structure and ground state.", "The ground state's band edges weren't searched for again with spin–orbit coupling, so its gap with that may be too wide."]}, "run_times": {"this_property": ["Our DFT code, r²SCAN+rVV10 single point with Bader charges (42 atoms, 32 k-points): 76 s on 16 vCPUs (AMD EPYC)."]}}